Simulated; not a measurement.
{"series": "Capture at the levels of Zn_Sn in rutile SnO₂", "what_changes": "the charge", "about": "These values are gathered from the members' own records, and the series may have further members that aren't given here. A pair of members is compared in the methods that have both. The methods disagree on it if two put it in opposite orders, each by more than any stated margin, and it's otherwise too close to tell if one is within that margin. Signs are counted likewise. A percentage is null where the mean size is within the margin. Agreement between methods doesn't show that they're right.", "quantities": [{"quantity": "the level above the valence band, in eV", "methods_and_checks": ["DFT, in supercells of 120 to 224 sites, with the screened hybrid HSE06, r²SCAN with 1/ε∞ of exact exchange (DD-r²SCAN), the middle-range hybrid HISS and plain r²SCAN. Each has its own band edges and its own curves, along the line between the two charges' minima. A small v is a vacancy. HSE06's levels passed their lab check, missing 55 measured ones, mostly in Si, Ge and GaN, by 0.13 eV on average (10% of the gap), while HISS's and r²SCAN's failed it. HSE06's differences within a host missed by 0.14 eV, nearly their own mean size, its only three in oxides were about 0.4 eV too shallow, and no gate oxide or silicon nitride was checked."], "members": [{"member": "(+1/0)", "note": "Its own record has further notes. It's outside the gap in r²SCAN. The search for starts, in HSE06 or r²SCAN, met a state well under its own lowest Zn_Sn(+1), at this charge or another, in which the host had rearranged further or another defect had formed. That state wasn't taken as a start.", "HSE06": 0.5, "DD-r²SCAN": 1.18}, {"member": "(0/-1)", "note": "Its own record has further notes.", "DD-r²SCAN": 1.68, "HISS": 1.7}, {"member": "(-1/-2)", "note": "Its own record has further notes.", "HSE06": 1.23, "DD-r²SCAN": 1.92, "HISS": 1.93, "r²SCAN": 0.65}]}, {"quantity": "the mean of the two charges' relaxation energies, in eV", "methods_and_checks": ["DFT, in supercells of 120 to 224 sites, with the screened hybrid HSE06, r²SCAN with 1/ε∞ of exact exchange (DD-r²SCAN), the middle-range hybrid HISS and plain r²SCAN. Each has its own band edges and its own curves, along the line between the two charges' minima. A small v is a vacancy. These missed their lab check: 20 in HSE06, mostly in GaN, were too large by 0.17 eV on average (53% of their mean), as an offset and not a factor, though changes within a host were good to 28%."], "members": [{"member": "(+1/0)", "note": "Its own record has further notes."}, {"member": "(0/-1)", "note": "Its own record has further notes.", "HSE06": 1.12, "DD-r²SCAN": 1.31, "HISS": 1.42}, {"member": "(-1/-2)", "note": "Its own record has further notes. r²SCAN's rests on an extended curve.", "HSE06": 1.04, "DD-r²SCAN": 1.22, "HISS": 1.41}]}, {"quantity": "the classical barrier to capturing an electron, in eV, where the level is in the gap and the curves give one under 2.5", "methods_and_checks": ["DFT, in supercells of 120 to 224 sites, with the screened hybrid HSE06, r²SCAN with 1/ε∞ of exact exchange (DD-r²SCAN), the middle-range hybrid HISS and plain r²SCAN. Each has its own band edges and its own curves, along the line between the two charges' minima. A small v is a vacancy. These missed their lab check: half of 16 in HSE06 were 0.12 to 2.3 eV where the measured activation energy is under 0.09, so a high one doesn't show that the real capture is slow."], "members": [{"member": "(+1/0)", "note": "Its own record has further notes. HSE06's, DD-r²SCAN's and HISS's rest on an extended curve."}, {"member": "(0/-1)", "note": "Its own record has further notes. HSE06's rests on an extended curve.", "HSE06": 0.06}, {"member": "(-1/-2)", "note": "Its own record has further notes.", "HSE06": 0.02, "DD-r²SCAN": 0.09, "HISS": 0.08}]}, {"quantity": "the classical barrier to capturing a hole, in eV, where the level is in the gap and the curves give one under 2.5", "methods_and_checks": ["DFT, in supercells of 120 to 224 sites, with the screened hybrid HSE06, r²SCAN with 1/ε∞ of exact exchange (DD-r²SCAN), the middle-range hybrid HISS and plain r²SCAN. Each has its own band edges and its own curves, along the line between the two charges' minima. A small v is a vacancy. These missed their lab check: half of 16 in HSE06 were 0.12 to 2.3 eV where the measured activation energy is under 0.09, so a high one doesn't show that the real capture is slow."], "members": [{"member": "(+1/0)", "note": "Its own record has further notes. HSE06's and DD-r²SCAN's rest on an extended curve.", "DD-r²SCAN": 0.0, "HISS": 0.0}, {"member": "(0/-1)", "note": "Its own record has further notes. HSE06's, DD-r²SCAN's and HISS's rest on an extended curve.", "HSE06": 0.0, "DD-r²SCAN": 0.03, "HISS": 0.02}, {"member": "(-1/-2)", "note": "Its own record has further notes. HSE06's, DD-r²SCAN's, HISS's and r²SCAN's rest on an extended curve.", "HSE06": 0.0, "DD-r²SCAN": 0.09, "r²SCAN": 0.03}]}]}